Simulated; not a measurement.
{"formula": "Zn2RhF8", "space_group": "C2/m", "property": "electric field gradients and quadrupole couplings", "method": {"name": "r²SCAN", "program": "dft", "known_error": "In our tests on 74 crystals, none a known magnet or with a U, 83 quadrupole couplings lay typically 10% from the measured ones, but small ones can be far off, and in four salts with nearly degenerate d orbitals Fe's Mössbauer splittings were mostly 1.6 to 3 times too large."}, "notes": ["The gradients are for atoms at rest. Vzz is the tensor's principal value of largest size. A coupling is the size of eQVzz/h, for the isotope's tabulated quadrupole moment Q (Stone, IAEA, INDC(NDS)-0833, 2021). A site's number counts its element's sites in the structure's order.", "The gradients are those of the magnetic state, whose order, uneven filling of the orbitals or slight distortion can give a site a gradient or an asymmetry that the structure's symmetry forbids. Where it makes a site's atoms differ, the largest is given. An NQR line leaves out the hyperfine field of that order, which would split it.", "The remaining notes are on the crystal's structure and ground state.", "r²SCAN can choose the wrong magnetic order, or give one to a crystal that really has none."], "caution": "The crystal's structure or ground state is in some doubt; see the notes after the results.", "values": {"sites": {"Zn": {"Vzz_1e21_V_per_m2": -4.55, "asymmetry": 0.12, "Vzz_axis": "along a (towards a neighbouring F)", "isotope": "67Zn", "quadrupole_coupling_size_MHz": 13.4, "highest_NQR_line_MHz": 4.01}, "Rh": {"Vzz_1e21_V_per_m2": -22.7, "asymmetry": 0.05}, "F1": {"Vzz_1e21_V_per_m2": 19.8, "asymmetry": 0.24}, "F2": {"Vzz_1e21_V_per_m2": -8.92, "asymmetry": 0.6}, "F3": {"Vzz_1e21_V_per_m2": 18.4, "asymmetry": 0.51}}}, "structure": {"cell": {"a": 9.241, "b": 6.808, "c": 4.186, "beta": 91.65}, "sites": [["Zn", "4i", 0.3786, 0, 0.2384], ["Rh", "2a", 0, 0, 0], ["F", "4i", 0.1723, 0, 0.281], ["F", "4i", 0.4051, 0, 0.7411], ["F", "8j", 0.0998, 0.2, 0.7765]], "relaxed_in": "r²SCAN", "starting_structure": "a calculated one from the Alexandria database"}, "ground_state": {"method": "r²SCAN", "program": "dft", "energy_above_hull_meV_per_atom": 55, "magnetic_order": "ferromagnetic", "kind_of_order_is_decided_in_this_method": false}, "notes_on_the_results": {"notes": ["The remaining notes are on the crystal's structure and ground state.", "The magnetic order is undecided, since the lowest states are too close to rank with confidence.", "The gap depends on the order: in r²SCAN and on the same k-points, another state, with opposed spins and no net moment, has a gap that is 0.06 eV wider.", "Without a U, the gap in r²SCAN of a compound with moments on an open d shell can be several times too narrow.", "The ground state leaves out spin–orbit coupling, which is strong on Rh, and can change or remove the moments, and with them the order and any gap."]}, "run_times": {"this_property": ["r²SCAN single point with electric field gradients (22 atoms, 162 k-points, spin-polarised): 55 s on 16 vCPUs (AMD EPYC)."]}}